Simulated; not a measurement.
{"formula": "C20H20Cl2N2O4", "space_group": "P-1", "property": "band gap under pressure", "method": {"name": "r²SCAN+rVV10, from cells of slightly less and more volume with the shape and atoms relaxed, at 0 K", "program": "dft", "known_error": "In our tests of r²SCAN on nine mostly stiff crystals without moments, the gap's dE/d ln V was on average 1.0 eV from the measured one and its dE/dP 7 meV per GPa, though a soft crystal's error per GPa can be many times that."}, "notes": ["Its molecules, chains or layers are only weakly bound to one another, so the modulus, and any slope per GPa, is rough."], "caution": "Some of these results are doubtful; see the notes after them.", "structure": {"cell": {"a": 7.494, "b": 8.156, "c": 8.354, "alpha": 66.09, "beta": 80.16, "gamma": 87.01}, "sites": [["C", "2i", 0.0193, 0.2424, 0.0099], ["C", "2i", 0.0764, 0.2613, 0.8228], ["C", "2i", 0.0741, 0.7999, 0.6405], ["C", "2i", 0.1455, 0.2736, 0.1004], ["C", "2i", 0.1563, 0.8089, 0.8995], ["C", "2i", 0.2047, 0.8305, 0.7233], ["C", "2i", 0.3357, 0.3319, 0.0176], ["C", "2i", 0.3788, 0.5411, 0.3701], ["C", "2i", 0.4237, 0.3463, 0.4861], ["C", "2i", 0.4555, 0.6812, 0.396], ["H", "2i", 0.0335, 0.7795, 0.2236], ["H", "2i", 0.0979, 0.8151, 0.5037], ["H", "2i", 0.1132, 0.4007, 0.7339], ["H", "2i", 0.1956, 0.1813, 0.8113], ["H", "2i", 0.194, 0.2682, 0.338], ["H", "2i", 0.2557, 0.8315, 0.9691], ["H", "2i", 0.3381, 0.4634, 0.907], ["H", "2i", 0.3396, 0.8748, 0.6503], ["H", "2i", 0.4021, 0.2398, 0.9619], ["H", "2i", 0.4121, 0.3418, 0.1129], ["O", "2i", 0.2797, 0.561, 0.2597], ["O", "2i", 0.347, 0.2246, 0.4664], ["N", "2i", 0.0942, 0.2503, 0.2703], ["Cl", "2i", 0.4093, 0.9015, 0.2602]], "relaxed_in": "r²SCAN+rVV10", "starting_structure": "a measured one from the Crystallography Open Database"}, "values": {"gap_slope_with_pressure_meV_per_GPa": -29.2, "gap_slope_with_log_volume_eV": 0.42, "least_direct_gap_slope_with_log_volume_eV": 0.43, "hydrostatic_bulk_modulus_GPa": 14.4}, "ground_state": {"method": "r²SCAN+rVV10", "program": "dft", "energy_above_hull_meV_per_atom": 246, "band_gap_eV": 1.87, "magnetic_order": "none"}, "notes_on_the_results": {"notes": ["With 2% less and more volume (steps of 0.02 in ln V), and the shape and atoms relaxed, the pressure changes by +0.31 and −0.26 GPa, which is a bulk modulus of 14.4 GPa. Each 1% of volume changes a by 0.22%, b by 0.47% and c by 0.32%, and the angles too.", "The r²SCAN+rVV10 gap changes by −9 meV when squeezed and by +8 meV when stretched, so dE/d ln V is 0.42 eV and dE/dP is −29.2 meV per GPa.", "The gap stays direct, so the least direct gap has nearly the same slope.", "A slope of under 1 eV in the volume is within the method's error, so even its sign is unsure.", "The remaining notes are on the crystal's structure and ground state.", "In our tests on crystals of molecules, so narrow a gap in r²SCAN+rVV10 was typically 25 to 40% narrower than HSE06's, which may itself be too narrow."]}, "run_times": {"this_property": ["r²SCAN+rVV10 relaxation in a fixed cell, 11 runs (48 atoms, 96 k-points): from 11 s (1 step) to 2.2 min (9 steps) on 16 vCPUs, summing to 11 min.", "r²SCAN+rVV10 single point with band energies, 3 runs (48 atoms, 3×3×3 k-mesh, bands at 52 k-points): 9 to 24 s each on 16 vCPUs, summing to 51 s.", "Together these used 3.1 vCPU-hours."]}}